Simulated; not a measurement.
{"formula": "Fe5Ge", "space_group": "P-3m1", "property": "magnetic ground state among collinear orders", "method": {"name": "r²SCAN", "program": "dft", "known_error": "On metals of V to Ni other than oxides and halides in our tests, it told rightly whether a magnet has a net moment or is an antiferromagnet in 82 of 96, made strong magnets' net moments 14% too large on average, and gave moments to 13 of 22 that have no magnetic order. Its competing phases and elements may have used one too. Put on one zero, their energies agreed within 0.13 meV per atom in nine of ten, but about one magnetic run in fifty ended in another state."}, "notes": ["The moments are spins alone, and a site's is that within a sphere whose radius is about 0.4 of its atom's shortest bond.", "A label such as Fe1 counts that element's sites, in the structure's order.", "Moments that are too large can reverse the polarisation's sign, as they do in iron.", "r²SCAN puts the magnetic metals Cr, Fe and Co too low in energy beside many of their compounds, so one that has been made can seem unstable, most of all where that element is among its competing phases.", "In our tests r²SCAN made most magnetic metals' net moments too large, a few by over half. A weak moment can be several times too large, and even a large one may not be real."], "caution": "Some of these results are doubtful; see the notes after them.", "structure": {"cell": {"a": 4.07, "c": 5.004}, "sites": [["Fe", "1a", 0, 0, 0], ["Fe", "2d", "1/3", "2/3", 0.1737], ["Fe", "2d", "1/3", "2/3", 0.682], ["Ge", "1b", 0, 0, 0.5]], "relaxed_in": "r²SCAN", "starting_structure": "a calculated one from the Open Quantum Materials Database"}, "values": {"magnetic_order": "ferromagnetic", "kind_of_order_is_decided_in_this_method": true, "net_moment_μB_per_formula_unit": 12.87, "magnetisation_T": 2.09, "site_moments_μB": {"Fe1": 2.79, "Fe2": 2.74, "Fe3": 2.59, "Ge": -0.07}, "spin_polarisation_at_fermi_level_percent": -47, "list_of_orders": [{"order": "parallel spins", "energy_meV_per_magnetic_atom": 0}, {"order": "spins opposed in none of the Fe2–Fe3 pairs at 2.46 Å, none of the Fe1–Fe2 pairs at 2.51 Å and all of the Fe2–Fe3 pairs at 2.54 Å", "energy_meV_per_magnetic_atom": 73}, {"order": "spins opposed in 1/4 of the Fe2–Fe3 pairs at 2.46 Å, 1/3 of the Fe1–Fe2 pairs at 2.51 Å and none of the Fe2–Fe3 pairs at 2.54 Å", "energy_meV_per_magnetic_atom": 141}, {"order": "spins opposed in all of the Fe2–Fe3 pairs at 2.46 Å, none of the Fe1–Fe2 pairs at 2.51 Å and none of the Fe2–Fe3 pairs at 2.54 Å", "energy_meV_per_magnetic_atom": 320}]}, "ground_state": {"method": "r²SCAN", "program": "dft", "energy_above_hull_meV_per_atom": 7}, "notes_on_the_results": {"notes": ["By their coarse meshes of k-points, the list's energies can be several meV off.", "The polarisation is averaged over about 0.1 eV, and is negative since it favours the minority spin.", "This is the lowest state found from 20 collinear starts. The list's distances and energies, per Fe, are from rougher runs with fewer k-points, on the structure relaxed from parallel spins. With the two compared states relaxed and with the full k-points, the best other state lies 66 meV per Fe higher. The list leaves out further states, from +166 up."]}}